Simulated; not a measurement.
{"formula": "Zn0.5Mg1.5PN3", "space_group": "Cmc2_1", "property": "random alloy", "of": {"alloy": "(Zn1-xMgx)2PN3", "x": 0.75}, "method": {"name": "r²SCAN on a special quasirandom cell of 120 atoms, at 0 K and without the entropy of mixing; the gap is HSE06's without spin–orbit coupling, self-consistent on one k-point, plus what a dense mesh adds in the end members, and with degenerate band edges averaged", "program": "The DFT code, and icet 4.0 for the arrangement", "known_error": "In our tests on crystals other than halides to which it gave 4 to 6 eV, HSE06 missed 14 measured band gaps by 0.4 eV on average, nearly always too narrow, and 28 edges of absorption by as much, either way; in 15 alloys, mostly of tetrahedral semiconductors, its bowing was 0.2 eV off on average."}, "notes": ["The distances are means over each shared site's 4 nearest atoms.", "The formation energy is relative to hcp Zn, hcp Mg, black P (measured enthalpies usually start from red P or else from white P, which lies higher) and N₂ molecules.", "Coordinates of k are in the reciprocal axes of the conventional cell."], "structure": {"cell": {"a": 9.611, "b": 5.589, "c": 4.782}, "sites": [[{"Zn": 0.25, "Mg": 0.75}, "8b", 0.164, 0.1643, 0], ["P", "4a", 0, 0.3385, 0.5102], ["N", "4a", 0, 0.3874, 0.8618], ["N", "8b", 0.1414, 0.1968, 0.4346]], "relaxed_in": "r²SCAN", "starting_structure": "one between the relaxed Zn2PN3 and Mg2PN3, both begun in the structure of Zn2PN3, which is a calculated one from the Materials Project"}, "values": {"band_gap_eV": 4.77, "band_gap_with_spin_orbit_eV": 4.77, "gap_type": "indirect", "valence_top_at": "near k = (0, 0, 0.48)", "conduction_bottom_at": "Γ", "least_direct_gap_at_the_points_calculated_eV": 5.72, "bowing_at_this_x_eV": 0.51, "end_members_gaps_in_this_structure_eV": {"Zn2PN3": 4.17, "Mg2PN3": 5.07}, "mixing_energy_meV_per_atom": 0.6, "interaction_parameter_eV_per_shared_site": 0.01, "formation_energy_eV_per_atom": -0.98, "density_g_per_cm3": 3.68, "volume_Å3_per_atom": 10.7, "volume_above_vegards_law_percent": 0.0, "mean_nearest_neighbour_distances_Å": {"Zn–N": 2.06, "Mg–N": 2.09}}, "ground_state": {"method": "r²SCAN", "program": "dft", "energy_above_hull_meV_per_atom": 1}, "notes_on_the_results": {"notes": ["The bowing is of the gap from near k = (0, 0, 0.48) to Γ, which is 4.27 eV in Zn2PN3 and 5.07 in Mg2PN3.", "The structure is the supercell's average, in Zn2PN3's symmetry, and the atoms lie up to 0.13 Å from its sites. A learned potential took the relaxation's first steps, and DFT finished it."]}, "run_times": {"this_property": ["r²SCAN single point, 2 runs (12 atoms): 10 s (72 k-points, spin-polarised) and 14 s (300 k-points) on 4 vCPUs (AMD EPYC).", "r²SCAN relaxation (12 atoms, 72 k-points, 6 steps): 11 s on 4 vCPUs (AMD EPYC).", "r²SCAN single point with band energies, 3 runs (12 atoms, 72 k-points): from 7 s (bands at 23 k-points) to 13 s (bands at 101 k-points) on 4 vCPUs (AMD EPYC), summing to 27 s.", "The learned potential PET-MAD, first guess at the structure, which DFT may not use (12 atoms): 20 s on 4 vCPUs (AMD EPYC).", "r²SCAN single point, 5 runs (12 atoms): from 9 s (72 k-points, spin-polarised) to 11 s (80 k-points) on 4 vCPUs (AMD EPYC), summing to 51 s.", "r²SCAN relaxation, 3 runs (12 atoms): from 7 s (48 k-points, 2 steps) to 11 s (48 k-points, 7 steps) on 4 vCPUs (AMD EPYC), summing to 28 s.", "r²SCAN relaxation (120 atoms, 2×2×2 k-mesh, 5 steps): 64 s on 16 vCPUs (AMD EPYC).", "r²SCAN single point with band energies, 5 runs (12 atoms): from 6 s (10 k-points, bands at 5 k-points) to 14 s (72 k-points, bands at 96 k-points) on 4 vCPUs (AMD EPYC), summing to 44 s.", "r²SCAN single point with band energies (120 atoms, 1 k-point, bands at 3 k-points): 29 s on 16 vCPUs (Intel Xeon).", "The learned potential PET-MAD, relaxations of the shaken end members, with the choice of their supercell (120 atoms): 58 s on 4 vCPUs (AMD EPYC).", "HSE06 single point with band energies, 4 runs (12 atoms, bands at 5 k-points): from 11 s (48 k-points) to 14 s (10 k-points) on 16 vCPUs (AMD EPYC), summing to 49 s.", "icet and the learned potential PET-MAD, search for a special quasirandom structure, and its relaxation to start DFT from (120 atoms): 81 s on 4 vCPUs (AMD EPYC).", "r²SCAN+SOC single point with band energies, 2 runs (12 atoms, 10 k-points, bands at 5 k-points): 12 to 13 s each on 4 vCPUs (AMD EPYC).", "HSE06 single point with unfolded bands (120 atoms, 1 k-point, bands at 3 k-points): 17 min on 16 vCPUs (AMD EPYC).", "Together these used 5.6 vCPU-hours.", "Its runs, timed or not, include those on its pure end members."]}}